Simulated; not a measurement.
{"formula": "Cu2HgSnSe2S2", "space_group": "C2", "property": "band gap", "method": {"name": "HSE06, without phonons or spin–orbit coupling, but for the values that name the coupling", "program": "dft", "known_error": "In our tests on 80 compounds of Cu or Ag, HSE06 missed the measured gap by 0.35 eV on average, and was usually too narrow."}, "notes": ["The change that spin–orbit coupling makes to the gap is from HSE06 made self-consistent with it.", "The remaining notes are on the crystal's structure and ground state.", "r²SCAN puts Cu's and Ag's filled d levels too high, so such a compound's gap is typically 0.6 to 1.1 eV too narrow, and can close."], "caution": "Some of these results are doubtful; see the notes after them.", "values": {"band_gap_eV": 0.51, "gap_type": "direct", "valence_top_at": "Γ", "conduction_bottom_at": "Γ", "least_direct_gap_eV": 0.51, "band_gap_with_spin_orbit_eV": 0.48, "least_direct_gap_with_spin_orbit_eV": 0.48}, "structure": {"cell": {"a": 12.547, "b": 5.716, "c": 5.73, "beta": 116.69}, "sites": [["Cu", "4c", 0.2502, 0, 0.2793], ["Hg", "2a", 0, 0.4961, 0], ["Sn", "2b", 0, 0.0124, 0.5], ["Se", "4c", 0.1445, 0.7621, 0.8853], ["S", "4c", 0.1389, 0.2444, 0.3974]], "relaxed_in": "r²SCAN", "starting_structure": "a calculated one from the Open Quantum Materials Database"}, "ground_state": {"method": "r²SCAN", "program": "dft", "energy_above_hull_meV_per_atom": 20, "band_gap_eV": 0.0, "band_gap_with_spin_orbit_eV": 0.0, "magnetic_order": "none"}, "notes_on_the_results": {"notes": ["The structure was relaxed as a metal's, since r²SCAN leaves it no gap.", "In so narrow a gap the coupling may have inverted the bands, which this calculation doesn't check."]}, "run_times": {"this_property": ["HSE06 single point with band energies, 4 runs (8 atoms): from 21 s (60 k-points, bands at 2 k-points) to 38 s (75 k-points, bands at 2 k-points) on 16 vCPUs (AMD EPYC), summing to 1.9 min.", "HSE06 single point, 2 runs (8 atoms): 55 s (75 k-points) and 64 s (60 k-points) on 16 vCPUs (AMD EPYC).", "HSE06+SOC single point with band energies, 2 runs (8 atoms, 60 k-points): 3.1 min (bands at 1 k-point) and 5.2 min (bands at 5 k-points) on 16 vCPUs (AMD EPYC).", "Together these used 3.3 vCPU-hours."]}}